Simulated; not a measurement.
{"formula": "Bi4V2O11", "space_group": "P2/c", "property": "Bader charges", "method": {"name": "r²SCAN, with Bader's analysis of the density", "program": "our DFT code", "known_error": "In our tests on over 100 crystals, our DFT code's and VASP's mean charges of an element differed by 0.01 e in the median, and by about 0.3 e at most, in perchlorates, where our DFT code's match a calculation with all the electrons."}, "notes": ["Sites are numbered by element in the order of the structure's list, and are given only where an element's atoms differ by 0.05 e or more.", "A Bader charge is not an oxidation state: in a salt it's usually smaller, and in an alloy it also counts how the atoms share the space.", "Our own script averages the atoms' charges, and gives any maximum of the density on a bond between two like atoms of a non-metal or metalloid to those atoms.", "The values leave out spin–orbit coupling.", "The remaining notes are on the crystal's structure and ground state.", "With spin–orbit coupling a gap in r²SCAN is usually too narrow, so it needn't be nearer the real one than the gap without."], "caution": "The crystal's structure or ground state is in some doubt; see the notes after the results.", "values": {"mean_charges_e": {"Bi": 2.02, "V": 2.26, "O": -1.14}, "charges_of_unlike_sites_e": {"O1": -1.19, "O2": -1.27, "O3": -1.25, "O4": -1.24, "O5": -1.23, "O6": -1.05, "O7": -1.1, "O8": -1.05}, "mean_basin_volumes_Å3": {"Bi": 18.2, "V": 7.4, "O": 14.4}}, "structure": {"cell": {"a": 5.587, "b": 5.639, "c": 15.587, "beta": 92.8}, "sites": [["Bi", "4g", 0.2301, 0.303, 0.17], ["Bi", "4g", 0.2784, 0.2102, 0.8302], ["V", "4g", 0.2302, 0.2276, 0.4897], ["O", "2a", 0, 0, 0], ["O", "2e", 0, 0.0452, 0.25], ["O", "2e", 0, 0.5387, 0.25], ["O", "2f", 0.5, 0.0108, 0.25], ["O", "2f", 0.5, 0.522, 0.25], ["O", "4g", 0.108, 0.4418, 0.4273], ["O", "4g", 0.348, 0.3348, 0.5857], ["O", "4g", 0.4392, 0.1183, 0.4269]], "relaxed_in": "r²SCAN", "starting_structure": "a calculated one from the Alexandria database"}, "ground_state": {"method": "r²SCAN", "program": "our DFT code", "energy_above_hull_meV_per_atom": 28, "magnetic_order": "none"}, "notes_on_the_results": {"notes": ["The remaining notes are on the crystal's structure and ground state.", "Such an estimate is often off by about 10 meV per atom. The estimate rests on a structure that a learned potential relaxed, and DFT didn't.", "Another structure of this formula, one from the Materials Project in space group P2_1/c, lies 22 meV per atom below the crystal.", "The ground state's band edges weren't searched for again with spin–orbit coupling, so its gap with that may be too wide.", "Without spin–orbit coupling, a wide gap in r²SCAN of an oxide of Bi is typically within about 10% of the measured edge of absorption."]}, "run_times": {"this_property": ["Our DFT code, r²SCAN single point with Bader charges (34 atoms, 105 k-points): 38 s on 16 vCPUs (Intel Xeon)."]}}